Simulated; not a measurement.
{"formula": "HgNiPuO6", "space_group": "C2/c", "property": "Bader charges", "method": {"name": "r²SCAN+U (U = 2.4 eV on Ni and 1 eV on Pu), with Bader's analysis of the density", "program": "our DFT code", "known_error": "In our tests on over 100 crystals, our DFT code's and VASP's mean charges of an element differed by 0.01 e in the median, and by about 0.3 e at most, in perchlorates, where our DFT code's match a calculation with all the electrons."}, "notes": ["Sites are numbered by element in the order of the structure's list, and are given only where an element's atoms differ by 0.05 e or more.", "A Bader charge is not an oxidation state: in a salt it's usually smaller, and in an alloy it also counts how the atoms share the space.", "Our own script averages the atoms' charges, and gives any maximum of the density on a bond between two like atoms of a non-metal or metalloid to those atoms.", "The values leave out spin–orbit coupling.", "The remaining notes are on the crystal's structure and ground state.", "In our tests on oxides, the gap in r²SCAN with a U missed measured ones by 0.5 eV on average, and was about as often too wide as too narrow.", "With spin–orbit coupling a gap in r²SCAN+U is usually too narrow, so it needn't be nearer the real one than the gap without.", "r²SCAN+U can choose the wrong magnetic order, or give one to a crystal that really has none.", "With a U, an order of the d orbitals can distort a crystal far more than it really does."], "caution": "The crystal's structure or ground state is in some doubt; see the notes after the results.", "structure": {"cell": {"a": 5.574, "b": 8.679, "c": 10.285, "beta": 90.99}, "sites": [["Hg", "4a", 0, 0, 0], ["Ni", "4e", 0, 0.269, 0.25], ["Pu", "4e", 0, 0.6053, 0.25], ["O", "8f", 0.1117, 0.4342, 0.1459], ["O", "8f", 0.1503, 0.1245, 0.1451], ["O", "8f", 0.1525, 0.2469, 0.6467]], "relaxed_in": "r²SCAN+U (U = 2.4 eV on Ni and 1 eV on Pu)", "starting_structure": "a calculated one from the Alexandria database"}, "values": {"mean_charges_e": {"Hg": 1.18, "Ni": 1.48, "Pu": 2.76, "O": -0.9}, "charges_of_unlike_sites_e": {"O1": -0.86, "O2": -0.98, "O3": -0.86}, "mean_basin_volumes_Å3": {"Hg": 20.4, "Ni": 7.9, "Pu": 13.3, "O": 13.8}}, "ground_state": {"method": "r²SCAN+U", "program": "our DFT code", "energy_above_hull_meV_per_atom": 180, "magnetic_order": "antiferromagnetic", "kind_of_order_is_decided_in_this_method": false}, "notes_on_the_results": {"notes": ["The remaining notes are on the crystal's structure and ground state.", "The crystal's relaxation began in space group P-31c with 18 atoms in the primitive cell, and didn't keep that symmetry.", "The ground state's moments on plutonium are the spins alone, without the orbital moments that spin–orbit coupling brings. The real moments on plutonium, and their order, may be quite different, or they may vanish.", "The magnetic order is undecided, since the lowest states are too close to rank with confidence.", "Against the structure on which the magnetic orders were first compared, the lowest one's relaxation strains the crystal by up to 5.6% and shifts atoms by up to 0.62 Å.", "The ground state's band edges weren't searched for again with spin–orbit coupling, so its gap with that may be too wide."]}, "run_times": {"this_property": ["Our DFT code, r²SCAN+U single point with Bader charges (36 atoms, 80 k-points, spin-polarised): 4.0 min on 16 vCPUs (Intel Xeon)."]}}